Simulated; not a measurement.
{"formula": "ScAg4In", "space_group": "P6/mmm", "property": "relaxed structure and formation energy", "method": {"name": "r²SCAN", "program": "dft", "known_error": "On alloys and other crystals with few anions or none in our tests, it missed measured formation enthalpies by 0.05 eV per atom and volumes by 1.5% on average. Its competing phases and elements may have used any of our builds. Put on one zero, their energies agreed within 0.13 meV per atom in nine of ten, but about one magnetic run in fifty ended in another state."}, "notes": ["A learned potential took the relaxation's first steps, and DFT finished it. No distortion of lower symmetry was looked for, except any that an order of spins or orbitals brings, so the crystal may be unstable against one.", "The hull is built from a list of measured and predicted phases of these elements, in the same method. Most of those were relaxed by a learned potential and then loosely by DFT, which in a few left the potential's cell as it was.", "In our tests the cohesive energies of 22 transition metals missed by 0.4 eV per atom on average, and a compound carries its elements' errors in proportion.", "The states at the Fermi level are averaged over about 0.1 eV.", "The formation energy is relative to hcp Sc (ferromagnetic in r²SCAN, unlike the real metal; the moments lower that metal by about 40 meV per Sc atom), fcc Ag and tetragonal In."], "structure": {"cell": {"a": 4.716, "c": 5.989}, "sites": [["Sc", "1a", 0, 0, 0], ["Ag", "4h", "1/3", "2/3", 0.2462], ["In", "1b", 0, 0, 0.5]], "relaxed_in": "r²SCAN", "before_relaxation": {"source": "a calculated one from the Alexandria database", "space_group": "P6/mmm", "cell": {"a": 4.771, "c": 6.014}, "sites": [["Sc", "1a", 0, 0, 0], ["Ag", "4h", "1/3", "2/3", 0.2458], ["In", "1b", 0, 0, 0.5]]}}, "values": {"formation_energy_eV_per_atom": -0.131, "energy_above_hull_meV_per_atom": 94, "cohesive_energy_eV_per_atom": 3.11, "band_gap_eV": 0.0, "states_at_fermi_level_per_eV_per_atom": 0.54, "unenhanced_sommerfeld_coefficient_mJ_per_K2_per_mol_of_atoms": 1.28, "density_g_per_cm3": 8.51, "volume_Å3_per_atom": 19.23, "magnetic_order": "none", "dimensions_of_bonding": 3, "is_polar": false, "nearest_neighbours_Å": {"Ag–Ag": 2.72, "Sc–In": 2.99}, "neighbours": {"Sc": "2 In at 2.99 Å and 12 Ag at 3.10 Å", "Ag": "5 Ag (3 at 2.72, 1 at 2.95 and 1 at 3.04 Å), 3 Sc at 3.10 Å and 3 In at 3.12 Å", "In": "2 Sc at 2.99 Å and 12 Ag at 3.12 Å"}, "lowest_mixture_of_other_formulas": [{"formula": "ScAg2In", "space_group": "Fm-3m", "share_of_atoms": 0.667, "formation_energy_eV_per_atom": -0.337, "structure_is_from": "the Materials Project"}, {"formula": "Ag", "share_of_atoms": 0.333}], "energy_above_that_mixture_meV_per_atom": 94}, "notes_on_the_results": {"notes": ["Another structure of this formula, one built by analogy with a form of ScCu₄In, in space group F-43m, lies 6 meV per atom below the crystal. That structure has a formation energy of −0.137 eV per atom and 19.2 Å³ per atom, and is listed with 6 atoms in its primitive cell. On its own mesh of k-points, that structure's gap is zero in r²SCAN.", "No lower state came from starting with parallel or opposed spins."]}, "run_times": {"relaxation_and_ground_state": ["The learned potential PET-MAD, first guess at the structure, which DFT may not use (6 atoms): 15 s on 4 vCPUs (AMD EPYC).", "r²SCAN single point, 7 runs: from 8 s (6 atoms, 384 k-points, light settings) to 33 s (12 atoms, 192 k-points, spin-polarised, light settings) on 4 vCPUs (Intel Xeon), summing to 2.1 min.", "r²SCAN single point, 2 runs (12 atoms, 192 k-points, spin-polarised, light settings): 14 to 19 s each on 16 vCPUs (Intel Xeon).", "r²SCAN relaxation (6 atoms, 448 k-points, 4 steps): 14 s on 4 vCPUs (Intel Xeon).", "r²SCAN single point with band energies (6 atoms, 567 k-points, bands at 162 k-points): 35 s on 4 vCPUs (Intel Xeon).", "Together these used 22 vCPU-minutes."]}}